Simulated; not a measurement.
{"formula": "Sc2PtCuGa4", "space_group": "Amm2", "property": "relaxed structure and formation energy", "method": {"name": "r²SCAN", "program": "dft", "known_error": "On alloys and other crystals with few anions or none in our tests, it missed measured formation enthalpies by 0.05 eV per atom and volumes by 1.5% on average. Its competing phases and elements may have used any of our builds. Put on one zero, their energies agreed within 0.13 meV per atom in nine of ten, but about one magnetic run in fifty ended in another state."}, "notes": ["A learned potential took the relaxation's first steps, and DFT finished it. No distortion of lower symmetry was looked for, except any that an order of spins or orbitals brings, so the crystal may be unstable against one.", "The values with spin–orbit coupling rest on a further run, with no atom moved. All the others leave it out.", "The hull is built from a list of measured and predicted phases of these elements, in the same method. Most of those were relaxed by a learned potential and then loosely by DFT, which in a few left the potential's cell as it was.", "In our tests the cohesive energies of 22 transition metals missed by 0.4 eV per atom on average, and a compound carries its elements' errors in proportion.", "The states at the Fermi level are averaged over about 0.1 eV.", "A label such as Sc1 counts that element's sites, in the structure's order.", "The formation energy is relative to hcp Sc (ferromagnetic in r²SCAN, unlike the real metal; the moments lower that metal by about 40 meV per Sc atom), fcc Pt, fcc Cu and α-Ga.", "Our list of phases has no other structure of this formula, so none was compared."], "values": {"formation_energy_eV_per_atom": -0.741, "energy_above_hull_meV_per_atom": 10, "cohesive_energy_eV_per_atom": 4.36, "band_gap_eV": 0.0, "states_at_fermi_level_per_eV_per_atom": 0.29, "unenhanced_sommerfeld_coefficient_mJ_per_K2_per_mol_of_atoms": 0.68, "density_g_per_cm3": 7.97, "volume_Å3_per_atom": 16.34, "magnetic_order": "none", "formation_energy_with_spin_orbit_eV_per_atom": -0.738, "band_gap_with_spin_orbit_eV": 0.0, "states_at_fermi_level_with_spin_orbit_per_eV_per_atom": 0.29, "dimensions_of_bonding": 3, "is_polar": true, "nearest_neighbours_Å": {"Cu–Ga": 2.5, "Ga–Ga": 2.51, "Pt–Ga": 2.55, "Sc–Cu": 2.77, "Sc–Pt": 2.79}, "neighbours": {"Sc1": "3 Pt (1 at 2.79 and 2 at 2.95 Å), 10 Ga (4 at 2.90, 2 at 3.10 and 4 at 3.22 Å), 2 Cu at 3.42 Å and 2 Sc at 3.59 Å", "Sc2": "3 Cu (1 at 2.77 and 2 at 2.96 Å), 10 Ga (4 at 2.85, 2 at 3.10 and 4 at 3.18 Å), 2 Pt at 3.43 Å and 2 Sc at 3.59 Å", "Pt": "6 Ga (2 at 2.55 and 4 at 2.58 Å) and 3 Sc (1 at 2.79 and 2 at 2.95 Å)", "Cu": "6 Ga (2 at 2.50 and 4 at 2.54 Å) and 3 Sc (1 at 2.77 and 2 at 2.96 Å)", "Ga1": "1 Cu at 2.50 Å, 2 Pt at 2.58 Å, 2 Ga at 2.58 and 2.66 Å and 5 Sc (2 at 2.85, 1 at 3.10 and 2 at 3.22 Å) [2 more Ga at 3.21 Å]", "Ga2": "2 Ga at 2.51 and 2.58 Å, 2 Cu at 2.54 Å, 1 Pt at 2.55 Å and 5 Sc (2 at 2.90, 1 at 3.10 and 2 at 3.18 Å)"}, "shortest_distances_of_other_pairs_Å": {"Pt–Cu": 3.94}, "lowest_mixture_of_other_formulas": [{"formula": "Sc3PtGa5", "space_group": "P-62m", "share_of_atoms": 0.525, "formation_energy_eV_per_atom": -0.868, "structure_is_by_analogy": true}, {"formula": "ScPtGa2", "space_group": "Cmcm", "share_of_atoms": 0.267, "formation_energy_eV_per_atom": -0.954, "structure_is_by_analogy": true}, {"formula": "ScCu6Ga6", "space_group": "Immm", "share_of_atoms": 0.108, "formation_energy_eV_per_atom": -0.277, "structure_is_from": "Alexandria"}, {"formula": "Cu3Ga", "space_group": "P6_3/mmc", "share_of_atoms": 0.1, "formation_energy_eV_per_atom": -0.105, "structure_is_from": "the Materials Project"}], "energy_above_that_mixture_meV_per_atom": 10}, "structure": {"cell": {"a": 6.433, "b": 4.174, "c": 9.735}, "sites": [["Sc", "2a", 0, 0, 0], ["Sc", "2b", 0.5, 0, 0.1639], ["Pt", "2a", 0, 0, 0.2863], ["Cu", "2b", 0.5, 0, 0.8799], ["Ga", "4c", 0.2068, 0, 0.712], ["Ga", "4c", 0.3045, 0, 0.4547]], "relaxed_in": "r²SCAN", "before_relaxation": {"source": "a calculated one from the Open Quantum Materials Database", "space_group": "Amm2", "cell": {"a": 6.501, "b": 4.178, "c": 9.802}, "sites": [["Sc", "2a", 0, 0, 0], ["Sc", "2b", 0.5, 0, 0.1593], ["Pt", "2a", 0, 0, 0.286], ["Cu", "2b", 0.5, 0, 0.8765], ["Ga", "4c", 0.2078, 0, 0.7099], ["Ga", "4c", 0.3037, 0, 0.453]]}}, "notes_on_the_results": {"notes": ["The relaxed crystal is itself among the listed phases, one from OQMD.", "No lower state came from starting with parallel spins."]}, "run_times": {"relaxation_and_ground_state": ["The learned potential PET-MAD, first guess at the structure, which DFT may not use (8 atoms): 14 s on 4 vCPUs (AMD EPYC).", "r²SCAN single point, 5 runs (8 atoms): from 13 s (72 k-points, spin-polarised) to 34 s (750 k-points) on 4 vCPUs (AMD EPYC), summing to 1.8 min.", "r²SCAN relaxation, 2 runs (8 atoms): 11 s (288 k-points, 5 steps) and 19 s (750 k-points, 4 steps) on 16 vCPUs (AMD EPYC).", "r²SCAN single point with band energies (8 atoms, 320 k-points, bands at 286 k-points): 15 s on 16 vCPUs (AMD EPYC).", "r²SCAN single point with density of states (8 atoms, 162 k-points, 1,296-point k-mesh for the density of states): 35 s on 4 vCPUs (AMD EPYC).", "r²SCAN+SOC single point with density of states (8 atoms, 162 k-points, 1,296-point k-mesh for the density of states): 34 s on 16 vCPUs (AMD EPYC).", "Together these used 32 vCPU-minutes."]}}